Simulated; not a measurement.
{"formula": "RbAuS3", "space_group": "C2/c", "property": "effective masses", "method": {"name": "r²SCAN+rVV10 without spin–orbit coupling or phonons, as the bare bands' conductivity masses, averaged over each edge's carriers at 300 K", "program": "The DFT code and BoltzTraP2 26.3.1", "known_error": "In our tests against HSE06 with spin–orbit coupling, r²SCAN's mean masses were 8% off for the electrons of 12 semiconductors and 13% off for the holes of nine, which were mostly too light."}, "notes": ["A carrier's mass is the harmonic mean over directions.", "The distance to the next band is the least at one k-point, among the states within 0.1 eV of the edge.", "Coordinates of k are in the reciprocal axes of the conventional cell.", "The remaining notes are on the crystal's structure and ground state.", "The gap in r²SCAN+rVV10 is typically 20 to 30% too narrow, by our tests."], "structure": {"cell": {"a": 6.262, "b": 12.578, "c": 7.169, "beta": 108.4}, "sites": [["Rb", "4e", 0, 0.1473, 0.25], ["Au", "4e", 0, 0.4217, 0.25], ["S", "4e", 0, 0.8104, 0.25], ["S", "8f", 0.2474, 0.4101, 0.0734]], "relaxed_in": "r²SCAN+rVV10", "starting_structure": "a calculated one, made by putting other elements into a structure from the Materials Project or the Crystallography Open Database and relaxing it with the learned potential PET-OMat"}, "values": {"electron_mass_mₑ": 0.77, "electron_masses_by_direction_mₑ": {"at 3° from [101]": 0.49, "along b": 0.99, "at 11° from [10−1]": 1.2}, "electron_density_of_states_mass_mₑ": 0.78, "effective_density_of_conduction_states_at_300_K_per_cm3": 1.7e+19, "conduction_bottom_at": "zone-boundary point k = (0, 1, 0)", "distance_to_the_next_conduction_band_eV": 0.44, "hole_mass_mₑ": 1.8, "hole_masses_by_direction_mₑ": {"at 7° from the normal to the bc plane": 0.92, "at 7° from c": 2.6, "along b": 4.5}, "hole_density_of_states_mass_mₑ": 3.9, "effective_density_of_valence_states_at_300_K_per_cm3": 1.9e+20, "valence_top_at": "near k = (0.22, 1, 0.19)", "distance_to_the_next_valence_band_eV": 0.18}, "ground_state": {"method": "r²SCAN+rVV10", "program": "dft", "energy_above_hull_meV_per_atom": 34, "magnetic_order": "none"}, "run_times": {"this_property": ["r²SCAN+rVV10 single point with band energies, 5 runs (10 atoms, 36 k-points): from 9 s (bands at 292 k-points) to 23 s (bands at 320 k-points) on 16 vCPUs, summing to 74 s.", "r²SCAN+rVV10 single point with band energies, 2 runs (10 atoms, 36 k-points): 12 s (bands at 14 k-points) and 20 s (bands at 1 k-point) on 4 vCPUs (Intel Xeon).", "BoltzTraP2, band interpolation and Boltzmann transport (10 atoms, 4 bands, 602 irreducible k-points): 36 s on 4 vCPUs (AMD EPYC).", "Together these used 24 vCPU-minutes."]}}